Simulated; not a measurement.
{"formula": "BaCu2SiSeS3", "space_group": "P1", "property": "refractive index and optical absorption", "method": {"name": "r²SCAN by independent particles, moved to HSE06's gap, without excitons, local fields, phonons or spin–orbit coupling", "program": "dft", "known_error": "In our tests on 54 crystals with direct gaps over 1.2 eV, it missed the refractive index measured below the gap by 3% on average, while Abbe numbers were about a quarter too high, and absorption near the edge was often only half the measured."}, "notes": ["The onsets share the error of HSE06's gap. In our tests on 80 compounds of Cu or Ag, HSE06 missed the measured gap by 0.35 eV on average, and was usually too narrow.", "Coordinates of k are in the reciprocal axes of the conventional cell.", "The remaining notes are on the crystal's structure and ground state.", "r²SCAN puts Cu's and Ag's filled d levels too high, so such a compound's gap is typically 0.6 to 1.1 eV too narrow, and can close."], "caution": "The crystal's structure or ground state is in some doubt; see the notes after the results.", "values": {"refractive_index_at_long_wavelengths": 2.35, "electronic_permittivity": 5.52, "refractive_index_at_589_nm": 2.48, "refractive_index_at_589_nm_by_polarisation": {"at 28° from c": 2.33, "at 13° from a": 2.53, "at 41° from b": 2.56}, "birefringence_at_long_wavelengths": 0.18, "birefringence_at_589_nm": 0.222, "abbe_number": 13, "onset_of_direct_absorption_at_1_per_μm_eV": 3.01, "onset_above_band_gap_eV": 0.24, "onset_of_direct_absorption_at_10_per_μm_eV": 3.76, "direct_absorption_at_589_nm_per_μm": 0, "efficiency_of_an_ideal_solar_cell_0.5_μm_thick_by_direct_absorption_percent": 4.2}, "structure": {"cell": {"a": 6.054, "b": 6.127, "c": 6.465, "alpha": 62.36, "beta": 80.13, "gamma": 60.09}, "sites": [["Ba", "1a", 0, 0, 0], ["Cu", "1a", 0.2113, 0.6539, 0.5994], ["Cu", "1a", 0.763, 0.4903, 0.3891], ["Si", "1a", 0.4966, 0.017, 0.4874], ["Se", "1a", 0.5123, 0.6314, 0.8092], ["S", "1a", 0.1663, 0.3917, 0.4798], ["S", "1a", 0.4911, 0.9528, 0.1918], ["S", "1a", 0.8251, 0.0584, 0.5011]], "relaxed_in": "r²SCAN", "starting_structure": "a calculated one from the Open Quantum Materials Database"}, "ground_state": {"method": "r²SCAN", "program": "dft", "energy_above_hull_meV_per_atom": 36, "magnetic_order": "none"}, "notes_on_the_results": {"notes": ["Every transition is moved up by 0.87 eV, which makes the least direct gap 2.77 eV, as in HSE06. That is also its band gap.", "The transition across r²SCAN's least direct gap, at the zone-boundary point k = (0.5, 0, −0.5), is weak: its Kane energy 2|p|²/m is 0.02 eV, as a mean over polarisations. The first transition at that point whose mean Kane energy is 1 eV or more lies 1.35 eV higher.", "Some polarisation reaches 1 per μm at 2.94 eV, and at 3.32 eV all of them do, a spread of 0.38 eV. The first polarisation lies at 34° from a and the last at 29° from c, 82° apart.", "Up to 10 eV, the mean ε₂, smoothed, has peaks of 6.1 at 5.2 eV and 7.8 at 8.0 eV.", "Sunlight (AM1.5G) offers 3.4 mA/cm² above the band gap of 2.77 eV, of which a film 500 nm thick on a mirror, with no reflection at its front, absorbs 1.9. With only the radiative loss of a perfect absorber with that gap, a film's efficiency would be 4.2%.", "The remaining notes are on the crystal's structure and ground state.", "The crystal's relaxation moved far from the starting structure."]}, "run_times": {"this_property": ["HSE06 single point (8 atoms, 4×4×4 k-mesh): 19 s on 16 vCPUs (AMD EPYC).", "r²SCAN single point with independent-particle optics, 2 runs (8 atoms, 120 k-points): 40 s (1 k-point for the optics, 20 empty bands) and 6.1 min (40 empty bands) on 4 vCPUs (AMD EPYC).", "Together these used 32 vCPU-minutes."]}}